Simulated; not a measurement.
{"formula": "In3Te2Se", "space_group": "I4/mmm", "property": "electric field gradients and quadrupole couplings", "method": {"name": "r²SCAN+rVV10", "program": "dft", "known_error": "In our tests on 74 crystals, 83 quadrupole couplings of various elements lay typically 10% from the measured ones, and within 25% four times in five, though small ones can be far off."}, "notes": ["The gradients are for atoms at rest. Vzz is the tensor's principal value of largest size. A coupling is the size of eQVzz/h, for the isotope's tabulated quadrupole moment Q (Stone, IAEA, INDC(NDS)-0833, 2021). A site's number counts its element's sites in the structure's order.", "Spin–orbit coupling is left out, which can move the gradients at and beside In and Te. In our tests it moved some heavy elements' by next to nothing, and Bi's in Bi₂Se₃ by over half."], "caution": "Some of these results are doubtful; see the notes after them.", "structure": {"cell": {"a": 4.292, "c": 18.31}, "sites": [["In", "2a", 0, 0, 0], ["In", "4e", 0, 0, 0.3425], ["Te", "4e", 0, 0, 0.1672], ["Se", "2b", 0, 0, 0.5]], "relaxed_in": "r²SCAN+rVV10", "starting_structure": "a calculated one from the Alexandria database"}, "values": {"sites": {"In1": {"Vzz_1e21_V_per_m2": -5.18, "asymmetry": 0.0, "Vzz_axis": "along c (towards a neighbouring Te)", "isotope": "115In", "quadrupole_coupling_size_MHz": 96.7, "highest_NQR_line_MHz": 16.1}, "In2": {"Vzz_1e21_V_per_m2": 3.16, "asymmetry": 0.0, "Vzz_axis": "along c (along its bonds to Se and Te)", "isotope": "115In", "quadrupole_coupling_size_MHz": 58.9, "highest_NQR_line_MHz": 9.82}, "Te": {"Vzz_1e21_V_per_m2": -2.71, "asymmetry": 0.0}, "Se": {"Vzz_1e21_V_per_m2": 4.98, "asymmetry": 0.0}}}, "ground_state": {"method": "r²SCAN+rVV10", "program": "dft", "energy_above_hull_meV_per_atom": 76, "magnetic_order": "none"}, "notes_on_the_results": {"notes": ["By Löwdin's projections, In1's p orbital along the axis of Vzz holds 0.51 electrons, and the two across it 0.44 each on average; In2's p orbital along the axis of Vzz holds 0.50 electrons, and the two across it 0.54 each on average. These counts move charge from anions to cations, so they compare only between sites with like neighbours, and to about 0.03 electron. In our tests an imbalance of under 0.2 electron followed the gradient poorly.", "At Te and Se, a coarser mesh of k-points may change the gradient by up to a quarter, or by 0.04 × 10²¹ V/m² where it is small.", "The remaining notes are on the crystal's structure and ground state.", "The crystal's relaxation began in space group Cmcm with 12 atoms in the primitive cell, and ended within 0.03 Å of the higher symmetry of space group I4/mmm."]}, "run_times": {"this_property": ["r²SCAN+rVV10 single point with electric field gradients (6 atoms, 2,352 k-points): 11 s on 16 vCPUs (AMD EPYC).", "r²SCAN+rVV10 single point with electric field gradients (6 atoms, 1,125 k-points): 19 s on 4 vCPUs (AMD EPYC).", "r²SCAN+rVV10 single point (6 atoms, 512 k-points): 19 s on 4 vCPUs (AMD EPYC).", "Together these used 5.5 vCPU-minutes."]}}